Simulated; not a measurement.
{"formula": "YScWO6", "space_group": "P-31c", "property": "large polarons", "method": {"name": "r²SCAN, by Fröhlich's model and Feynman's solution of it, from the band masses, the Born charges and the vibrations at Γ", "program": "dft", "known_error": "In our tests on six simple semiconductors and halides, the electrons' coupling lay within 20% of the value that follows from measurements in five (listed by Devreese, arXiv:cond-mat/0004497) and was half of it in CuCl (whose measured phonon we took from memory), and holes, edges of d or f bands and compounds of Pb, Bi or Po weren't tested."}, "notes": ["Spin–orbit coupling is left out. Where an edge is made of the levels of W, other than s levels, it can change that carrier's mass severalfold, and the other values change with the mass.", "Masses are in electron masses, at the polar phonons' energy from each band edge, and α is the Fröhlich coupling. The model leaves out short-range forces, which can trap a carrier whatever its α.", "The remaining notes are on the crystal's structure and ground state.", "In a wide-gap oxide of Ti, V, Nb, Ta, Mo or W, the gap in r²SCAN is typically 0 to 15% below the measured edge of absorption, by our tests.", "With spin–orbit coupling a gap in r²SCAN is usually too narrow, so it needn't be nearer the real one than the gap without."], "structure": {"cell": {"a": 5.259, "c": 9.581}, "sites": [["Y", "2b", 0, 0, 0], ["Sc", "2c", "1/3", "2/3", 0.25], ["W", "2d", "2/3", "1/3", 0.25], ["O", "12i", 0.0248, 0.3685, 0.6385]], "relaxed_in": "r²SCAN", "starting_structure": "a calculated one from the Alexandria database"}, "values": {"electron_frohlich_coupling": null, "electron_polaron_binding_meV": null, "electron_polaron_mass_m_e": null, "hole_frohlich_coupling": null, "hole_polaron_binding_meV": null, "hole_polaron_mass_m_e": null, "mean_longitudinal_polar_phonon_meV": 75}, "ground_state": {"method": "r²SCAN", "program": "dft", "energy_above_hull_meV_per_atom": 33, "magnetic_order": "none"}, "notes_on_the_results": {"notes": ["ε∞ is 4.48 and ε₀ is 28.2, and 1/ε∞ − 1/ε₀, as a mean over directions, is 0.188. The longitudinal polar modes that screen most lie between 40 and 94 meV.", "Electrons, at M: the conductivity mass is 2.2, and α uses ⟨√m⟩² = 2.7. Summed over the polar modes, α is 4.25, and with a mean phonon of 75 meV the length √(ħ/2mω) is 4.4 Å. The polaron is bound by 338 meV, and its mass is 6.0. By direction and band, the masses run from about 1.8 to 5.6 or more, so one mass stands for them only roughly. So heavy a carrier, with so short a length, may really be a small polaron, which this model doesn't describe. None of these numbers for the electrons counts as a value, since in r²SCAN another valley at Γ, or a flat stretch of the band, lies within 0.05 eV of their edge, and the model leaves that out.", "Holes, at M: the conductivity mass is 3.9, and α uses ⟨√m⟩² = 5.6. Summed over the polar modes, α is 6.12, and with a mean phonon of 75 meV the length √(ħ/2mω) is 3.0 Å. The polaron is bound by 513 meV, and its mass is 93. With the band's anisotropy, the coupling is taken to add to the polaron's mass as α = 7.64 would in a round band. By direction and band, the masses run from about 2.1 to 17 or more, so one mass stands for them only roughly. The polaron's binding and mass are unsure, since so strongly coupled a carrier may well trap itself and hop, which a large polaron's model doesn't describe. None of these numbers for the holes counts as a value, since in r²SCAN another valley at Γ, or a flat stretch of the band, lies within 0.05 eV of their edge, and the model leaves that out."]}, "run_times": {"this_property": ["r²SCAN DFPT Γ-point phonons, permittivity and Born charges with their ground state (18 atoms, 48 k-points, further k-points of its own for the field's response): 40 s on 16 vCPUs (AMD EPYC).", "r²SCAN single point with band energies (18 atoms, 48 k-points, bands at 98 k-points): 12 s on 16 vCPUs (AMD EPYC).", "r²SCAN single point with band energies, 2 runs (18 atoms, 48 k-points, bands at 15 k-points): 12 to 14 s each on 4 vCPUs (AMD EPYC).", "Together these used 16 vCPU-minutes."]}}